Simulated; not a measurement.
{"formula": "BaCo(PO4)2", "space_group": "C2/m", "property": "band gap", "method": {"name": "HSE06, without phonons or spin–orbit coupling", "program": "dft", "known_error": "In our tests on 44 magnetic insulators of 3d metals, HSE06 missed the measured gap, mostly an edge of absorption, by 0.7 eV on average, and was usually too wide."}, "notes": ["Whether the gap is direct is judged in the zone of the magnetic cell, which is twice as large as the crystal's primitive cell and folds its bands.", "The remaining notes are on the crystal's structure and ground state.", "r²SCAN+U can choose the wrong magnetic order, or give one to a crystal that really has none."], "values": {"band_gap_eV": 2.1, "gap_type": "indirect", "least_direct_gap_eV": 2.31, "sizes_of_the_largest_moments_within_atomic_spheres_μB": {"Co": 0.86}}, "structure": {"cell": {"a": 7.797, "b": 5.1, "c": 7.704, "beta": 95.92}, "sites": [["Ba", "2a", 0, 0, 0], ["Co", "2c", 0, 0, 0.5], ["P", "4i", 0.3744, 0, 0.6925], ["O", "4i", 0.2332, 0, 0.5372], ["O", "4i", 0.3188, 0, 0.8754], ["O", "8j", 0.0123, 0.2519, 0.3223]], "relaxed_in": "r²SCAN+U (U = 2.3 eV on Co)", "starting_structure": "a guess, made by putting other elements into a structure that a learned potential had relaxed, and scaling its cell"}, "ground_state": {"method": "r²SCAN+U", "program": "dft", "energy_above_hull_meV_per_atom": 79, "band_gap_eV": 0.83, "magnetic_order": "antiferromagnetic"}, "run_times": {"this_property": ["HSE06 single point with band energies (24 atoms, 36 k-points, bands at 4 k-points, spin-polarised): 79 s on 16 vCPUs (AMD EPYC)."]}}